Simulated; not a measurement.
{"formula": "MnNi3Pt4", "space_group": "Pmma", "property": "magnetic ground state among collinear orders", "method": {"name": "r²SCAN", "program": "dft", "known_error": "On metals of V to Ni other than oxides and halides in our tests, it told rightly whether a magnet has a net moment or is an antiferromagnet in 82 of 96, made strong magnets' net moments 14% too large on average, and gave moments to 13 of 22 that have no magnetic order. Its competing phases and elements may have used any of our builds. Put on one zero, their energies agreed within 0.13 meV per atom in nine of ten, but about one magnetic run in fifty ended in another state."}, "notes": ["The moments are spins alone, and a site's is that within a sphere whose radius is about 0.4 of its atom's shortest bond.", "A label such as Ni1 counts that element's sites, in the structure's order.", "The values with spin–orbit coupling rest on a further run, with no atom moved and the spins started along c. All the others leave it out.", "Moments that are too large can reverse the polarisation's sign, as they do in iron.", "In our tests r²SCAN made most magnetic metals' net moments too large, a few by over half. A weak moment can be several times too large, and even a large one may not be real."], "caution": "Some of these results are doubtful; see the notes after them.", "structure": {"cell": {"a": 8.708, "b": 5.46, "c": 4.556}, "sites": [["Mn", "2a", 0, 0, 0], ["Ni", "2b", 0, 0.5, 0], ["Ni", "2e", 0.25, 0, 0.3652], ["Ni", "2f", 0.25, 0.5, 0.3564], ["Pt", "4h", 0, 0.2512, 0.5], ["Pt", "4k", 0.25, 0.2553, 0.8641]], "relaxed_in": "r²SCAN", "starting_structure": "a calculated one from the Alexandria database"}, "values": {"magnetic_order": "ferromagnetic", "kind_of_order_is_decided_in_this_method": true, "net_moment_μB_per_formula_unit": 7.87, "magnetisation_T": 0.85, "site_moments_μB": {"Mn": 3.87, "Ni1": 0.96, "Ni2": 1.01, "Ni3": 0.95, "Pt1": 0.32, "Pt2": 0.33}, "spin_polarisation_at_fermi_level_percent": -46, "with_spin_orbit": {"sizes_of_spin_moments_μB": {"Mn": 3.87, "Ni": 0.97, "Pt": 0.33}, "net_spin_moment_μB_per_formula_unit": 7.91}, "without_it_on_the_same_k_points": {"sizes_of_spin_moments_μB": {"Mn": 3.89, "Ni": 1.0, "Pt": 0.34}, "net_spin_moment_μB_per_formula_unit": 8.08}, "list_of_orders": [{"order": "parallel spins", "energy_meV_per_magnetic_atom": 0}, {"order": "spins opposed in none of the Mn–Mn pairs at 4.35 Å, half at 4.55 Å and none at 5.46 Å", "energy_meV_per_magnetic_atom": 9.2}, {"order": "spins opposed in all of the Mn–Mn pairs at 4.35 Å, all at 4.55 Å and all at 5.46 Å", "energy_meV_per_magnetic_atom": 12.3}, {"order": "spins opposed in half of the Mn–Mn pairs at 4.35 Å, none at 4.55 Å and none at 5.46 Å", "energy_meV_per_magnetic_atom": 22}]}, "ground_state": {"method": "r²SCAN", "program": "dft", "energy_above_hull_meV_per_atom": 49}, "notes_on_the_results": {"notes": ["By their coarse meshes of k-points, the list's energies can be several meV off.", "The polarisation is averaged over about 0.1 eV, and is negative since it favours the minority spin.", "This is the lowest state found from 14 collinear starts. The list's distances and energies, per Mn or Ni atom, are from rougher runs with fewer k-points, on the structure relaxed from parallel spins. With the two compared states relaxed and with the full k-points, the best other state of short period (spins opposed in all of the pairs at 4.35 Å, all at 4.55 Å and all at 5.46 Å) lies 12.0 meV per Mn or Ni atom higher. An order that turns over less often, as with two layers up and two down, or unevenly, as with one spin in four, lies closer to parallel spins, at +10.3 meV per Mn or Ni atom with the full k-points, but isn't counted as the best other state. The list leaves out further states, from +22 up."]}}